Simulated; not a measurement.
{"what": "the O 1s, Ti 2p and N 1s XPS lines at a defect", "defect": "O in place of N", "place": "4.2 Å inside the electrode from interface 1", "stack": "amorphous HfO₂ between TiN(001) electrodes", "series": ["XPS lines: O in place of N, in a stack of amorphous HfO₂ between TiN(001) electrodes, by its depth"], "model": "The clean cell has 289 atoms and an area of 116 Å², with sides of 10.8 and 10.8 Å. It repeats the electrode and the oxide with no vacuum, so it's a shorted capacitor with two interfaces, whose outer planes of metal are 18.8 Å apart. The electrode is 5 atomic planes of rock-salt TiN(001). It has r²SCAN's lattice. The oxide has its exact formula, with no further oxygen for the electrode. So thin a glass lies partly in layers along the electrodes. The learned potential PET-MAD melted the oxide and cooled it over 19 ps to its bulk's density, with springs that kept the electrode whole and the layers from mixing. r²SCAN took the lowest of 3 such stacks, tried 14 local disturbances on it (none of the last round lowered it by over 0.06 eV), and relaxed its atoms and period. It is one model, and a real interface has many structures. A barrier comes from a straight line through the oxide's inner potentials, extended towards the metal, though in a glass they can bend. ", "method": "XPS binding energies by ΔSCF in VASP 6.6.1, with plane waves to 420 eV and PAW potentials, in the meta-GGA r²SCAN, the meta-GGA LAK and the GGA PBEsol, each self-consistent. A binding energy is the total energy with one core electron taken from one atom, less the ground state's, with the atoms held. The valence electrons relax about the hole. The hole is spherical and has no spin, and the other core electrons are frozen, so there are no multiplets, spin–orbit splittings, satellites or widths. The structures were relaxed beforehand in our DFT code's r²SCAN. The runs have the one k-point (¼, ¼, 0), 0.2 eV of Gaussian smearing and no spin. The electron goes to the Fermi level, so the cell stays neutral. The hole's periodic images are removed by this study's own model of a Gaussian charge between grounded plates, with the oxide's calculated optical permittivity. The metal's electrons screen the hole, partly on its own atom, whose gain is counted in the bands within about 1 eV of the Fermi level. Holes are made only in the metal and within about 5.5 Å of it, since in so small a cell a further one and its images can pull the oxide's conduction band down to the Fermi level. The defect has the lowest form that a search found near its site, from starts that were built by rule or proposed by learned potentials. It's named as it was built, and its bonds show what it became. Only a few of the added and near atoms have a hole. Most near ones were picked for a bond to an added atom or for the largest change of their potential in our DFT code, so they aren't typical. The Fermi level sets its charge. Its own images are removed by that model too, with the static permittivity and a charge that is fitted to the far atoms' levels. The PAW files are Hf_sv_GW, N, O and Ti_sv. Where mixing didn't settle, a run went on by direct minimisation, and any error from FEXCP is that first try's.", "known_errors": "Against measurements, this study's HSE06 values (r²SCAN's at metals) were off on average by 0.32 eV (28.4%) in 55 shifts of atoms at interfaces or defects (with the right sign in 50 of the 51 of 0.3 eV or more), 0.33 eV (12.1%) in 16 shifts between layers (with the right sign in 16 of the 16 of 0.3 eV or more) and 0.42 eV (42% of a typical shift of 1 eV) in 38 lines counted from another element's or from a metal's Fermi level. Our marks are 25% with nine right signs in ten for each of the first two groups, and 0.5 eV for the third. By those, the first misses. Without GeO₂'s values, whose miss led us to change Ge's PAW file, the first group was 0.29 eV (26.6%) off, and the first misses. 49 more measured values have no calculated one. A measured peak's assignment to a bonding is itself often inferred, and some were measured on another shell, as Ga's and Ge's 3d. Of the shifts in the first two groups, O's 12 were 0.50 eV (32.1%) off. As a test of the frozen core, HSE06's shifts between gas molecules were set against all-electron ΔSCF in PySCF: O 1s was, on average over 15 shifts, 0.02 eV (1%) off; Ti 2p was, in one shift, 0.29 eV (7%) too large; N 1s was, on average over 5 shifts, 0.07 eV (2%) off. The oxide's binding energies include this model's interface dipole, and are probably too high: against 18 measurements, such stacks' barriers for electrons in our DFT code's HSE06 were 0.8 eV off on average (25%) with oxidised interfaces and 1.3 eV (42%) with stoichiometric ones, mostly too low. In r²SCAN, in two stacks on Ru, a 4 × 4 mesh of k-points lowered the metal's line by 0.12 to 0.13 eV, which can be most of a metal atom's shift, and six of the oxide's by up to 0.06 eV (6% of a shift of 1 eV). In four stacks, twice the area moved eight of the oxide's lines by −0.07 to +0.12 eV. It raised most those whose hole draws part of an electron into the oxide, as happens where the barrier is low. ", "conventions": "A shift is positive where the binding energy is higher, and counts from a layer's mean line in the clean stack: O 1s from that of the amorphous HfO₂ and Ti 2p and N 1s from that of the electrode. A mean line is that of the layer's regular inner atoms, with their mean initial state and the mean screening of up to three of them. In the oxide they are those 3 to 5.5 Å from the metal, which screens them more than it would a thick film, and so unevenly that this zero is uncertain by a few tenths of an eV. A shift's initial-state part is that of the core's Kohn–Sham level in the ground state, and its final-state part is the rest, which comes from how the hole is screened. Each binding energy is calculated as a difference from the same line in a gas, and put on an absolute scale by the measured O 1s at 539.9 eV in H₂O (as given in Huang, J. Chem. Theory Comput., 20, 7990, 2024), Ti 2p₃/₂ at 465.4 eV in TiCl₄ (as given in Kahk, Faraday Discuss., 236, 364, 2022) and N 1s at 405.56 eV in NH₃ (as given in Huang, J. Chem. Theory Comput., 20, 7990, 2024). A shift uses no measured value. Bader charges are our DFT code's, in r²SCAN, without the hole. Atoms keep their numbers in the clean stack. A depth counts from the plane that divides two layers, which an interface's own atoms can lie on either side of. Added atoms follow the last. A change is an atom's binding energy with the defect, less its own in the clean stack. Places in Å count from the defect's centre, with z across the layers.", "mean_lines_of_the_clean_stack": [{"line": "Ti 2p", "layer": "electrode", "inner_atoms": 13, "of_which_a_hole_counts_in_the_mean": 1, "shift_eV": "the zero", "Ti 2p₃/₂ binding energy from the Fermi level, eV": {"r²SCAN": 455.18, "LAK": 455.05, "PBEsol": 455.61}, "standard_deviation_of_their_initial_state_shifts_in_PBEsol_eV": 0.03}, {"line": "N 1s", "layer": "electrode", "inner_atoms": 13, "of_which_a_hole_counts_in_the_mean": 1, "shift_eV": "the zero", "N 1s binding energy from the Fermi level, eV": {"r²SCAN": 397.13, "LAK": 397.06, "PBEsol": 397.36}, "standard_deviation_of_their_initial_state_shifts_in_PBEsol_eV": 0.05}, {"line": "O 1s", "layer": "amorphous HfO₂", "inner_atoms": 30, "of_which_a_hole_counts_in_the_mean": 3, "shift_eV": "the zero", "O 1s binding energy from the Fermi level, eV": {"r²SCAN": 531.38, "LAK": 531.43, "PBEsol": 531.34}, "standard_deviation_of_their_initial_state_shifts_in_PBEsol_eV": 0.25, "part of the line that is screening by the other layers, in the continuum model, eV": -0.3}], "the_same_atoms_in_the_clean_stack": [{"atom": "Ti72", "place": "4.2 Å into the electrode from the electrode's outer plane at interface 1", "bonds_angstrom": {"N90": 2.096, "N68": 2.103, "N60": 2.117, "N69": 2.118, "N38": 2.118, "N61": 2.13}, "bader_charge": 1.84, "Ti 2p shift, eV": {"r²SCAN": -0.03, "LAK": -0.02, "PBEsol": -0.02}, "parts_of_PBEsol's_shift_eV": {"initial_state": -0.01, "final_state": -0.01}, "Ti 2p₃/₂ binding energy from the Fermi level, eV": {"r²SCAN": 455.15, "LAK": 455.03, "PBEsol": 455.59}}, {"atom": "N38", "place": "2.1 Å into the electrode from the electrode's outer plane at interface 2", "bonds_angstrom": {"Ti20": 2.072, "Ti48": 2.1, "Ti43": 2.102, "Ti49": 2.111, "Ti72": 2.118, "Ti42": 2.119}, "bader_charge": -1.84, "N 1s shift, eV": {"r²SCAN": 0.21, "LAK": 0.21, "PBEsol": 0.19}, "parts_of_PBEsol's_shift_eV": {"initial_state": 0.12, "final_state": 0.07}, "N 1s binding energy from the Fermi level, eV": {"r²SCAN": 397.34, "LAK": 397.27, "PBEsol": 397.55}}], "with_the_defect": [{"place": "4.2 Å into the electrode from the electrode's outer plane at interface 1", "new_bonds_angstrom": {"Ti42–O290": 2.18, "Ti64–O290": 2.2, "Ti65–O290": 2.2, "Ti71–O290": 2.21, "Ti72–O290": 2.21, "Ti94–O290": 2.18}, "atoms_with_a_hole": [{"atom": "O290", "which": "added", "place": "4.2 Å into the electrode from the electrode's outer plane at interface 1", "bonds_angstrom": {"Ti42": 2.175, "Ti94": 2.184, "Ti64": 2.199, "Ti65": 2.204, "Ti72": 2.206, "Ti71": 2.207}, "bader_charge": -1.46, "O 1s shift, eV": {"r²SCAN": 0.02, "LAK": -0.04, "PBEsol": 0.1}, "parts_of_PBEsol's_shift_eV": {"initial_state": 0.84, "final_state": -0.74}, "O 1s binding energy from the Fermi level, eV": {"r²SCAN": 531.39, "LAK": 531.39, "PBEsol": 531.44}}, {"atom": "Ti72", "which": "bonded to the added O", "place": "4.2 Å into the electrode from the electrode's outer plane at interface 1", "bonds_angstrom": {"N69": 2.034, "N90": 2.094, "N68": 2.11, "N38": 2.111, "N61": 2.119, "O290": 2.206}, "bader_charge": 1.84, "Ti 2p shift, eV": {"r²SCAN": -0.07, "LAK": -0.08, "PBEsol": -0.06}, "parts_of_PBEsol's_shift_eV": {"initial_state": 0.03, "final_state": -0.09}, "Ti 2p₃/₂ binding energy from the Fermi level, eV": {"r²SCAN": 455.11, "LAK": 454.97, "PBEsol": 455.55}, "change_eV": {"r²SCAN": -0.04, "LAK": -0.05, "PBEsol": -0.03}, "parts_of_PBEsol's_change_eV": {"initial_state": 0.04, "final_state": -0.07}}, {"atom": "N38", "which": "3.0 Å from the defect's centre", "place": "2.1 Å into the electrode from the electrode's outer plane at interface 2", "bonds_angstrom": {"Ti20": 2.076, "Ti48": 2.093, "Ti43": 2.094, "Ti49": 2.109, "Ti72": 2.111, "Ti42": 2.113}, "bader_charge": -1.85, "N 1s shift, eV": {"r²SCAN": 0.28, "LAK": 0.29, "PBEsol": 0.26}, "parts_of_PBEsol's_shift_eV": {"initial_state": 0.18, "final_state": 0.08}, "N 1s binding energy from the Fermi level, eV": {"r²SCAN": 397.41, "LAK": 397.35, "PBEsol": 397.62}, "change_eV": {"r²SCAN": 0.08, "LAK": 0.08, "PBEsol": 0.07}, "parts_of_PBEsol's_change_eV": {"initial_state": 0.06, "final_state": 0.01}}], "near_atoms_angstrom": {"O290": [0.0, 0.0, 0.0], "Ti42": [0.0, 0.0, -2.17], "Ti94": [-0.01, 0.0, 2.18], "Ti64": [2.16, 0.43, -0.03], "Ti65": [-0.43, 2.16, -0.03], "Ti72": [-2.16, -0.44, 0.0], "Ti71": [0.43, -2.17, 0.02], "N83": [-0.41, 2.06, 2.07], "N37": [0.41, -2.06, -2.09], "N90": [-2.07, -0.42, 2.09], "N82": [2.06, 0.41, 2.12], "N38": [-2.07, -0.4, -2.11], "N68": [-1.66, -2.48, -0.01], "N59": [2.49, -1.65, 0.02], "N54": [1.65, 2.49, -0.03], "N30": [2.07, 0.41, -2.12], "N61": [-2.49, 1.66, -0.04]}, "PBEsol's initial-state changes of the near atoms' lines, with no hole, eV": {"Ti42 2p": 0.01, "Ti94 2p": 0.0, "Ti64 2p": 0.03, "Ti65 2p": 0.04, "Ti72 2p": 0.04, "Ti71 2p": 0.04, "N83 1s": 0.03, "N37 1s": 0.05, "N90 1s": 0.04, "N82 1s": 0.04, "N38 1s": 0.06, "N68 1s": 0.04, "N59 1s": 0.03, "N54 1s": 0.04, "N30 1s": 0.05, "N61 1s": 0.04}}], "agreement_of_the_functionals_on_the_changes": {"margin": 0.1, "all methods": {"on_each_atom's_sign": {"agree": 0, "disagree": 0, "too_close_to_tell": 2}, "on_each_pair's_order": {"agree": 0, "disagree": 0, "too_close_to_tell": 1}}, "LAK against r²SCAN": {"on_each_atom's_sign": {"agree": 0, "disagree": 0, "too_close_to_tell": 2}, "on_each_pair's_order": {"agree": 1, "disagree": 0}, "mean_difference": -0.005, "mean_absolute_difference_as_percent_of_the_mean_size": null, "mean_absolute_difference_in_changes_between_atoms_as_percent_of_their_mean_size": 8.3}, "PBEsol against r²SCAN": {"on_each_atom's_sign": {"agree": 0, "disagree": 0, "too_close_to_tell": 2}, "on_each_pair's_order": {"agree": 0, "disagree": 0, "too_close_to_tell": 1}, "mean_difference": 0.0, "mean_absolute_difference_as_percent_of_the_mean_size": null, "mean_absolute_difference_in_changes_between_atoms_as_percent_of_their_mean_size": 16.7}}, "median minutes for one hole on 32 CPUs, with each functional starting from the last one's orbitals": {"PBEsol": 13.3, "r²SCAN": 10.3, "LAK": 8.8}, "run_times": ["single points of the ground state in VASP, in PBEsol, then r²SCAN, then LAK, 2 runs (289 atoms): 1,410 to 1,468 s each on 32 vCPUs (Intel Xeon).", "single points with a core hole in VASP, in PBEsol, then r²SCAN, then LAK, 10 runs (289 atoms): 1,462 to 4,070 s each on 32 vCPUs (AMD EPYC, Intel Xeon)."]}